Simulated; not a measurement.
{"subject": "Segregation of Cl in place of Si to the coincidence interface of Si-terminated CoSi2(111) with Ta-terminated WC-type TaN(0001)", "series": ["Guests in place of Si at the coincidence interface of Si-terminated CoSi2(111) with Ta-terminated WC-type TaN(0001), in which the guest changes", "Cl in place of Si at the interfaces of CoSi2 (fluorite), in which the other material or the faces that meet changes"], "method": "Plane-wave PAW r²SCAN, at a cutoff of 510 eV, with no spin–orbit coupling, zero-point energy or entropy. The periodic cell has 189 sites and one guest for every 0.86 nm² of the interface, 9.9 Å from its images. Its size is fixed, and its second interface, whose atoms are held, is 15.5 Å away across the CoSi2. The learned potential PET-MAD proposed forms at the interface from 78 starts. r²SCAN relaxed 7 of those forms, mostly the likeliest to be lowest. The perfect crystal, in a cell of 96 sites, was searched likewise. Throughout, the perfect crystal included, the guest replaces one Si atom. It may prefer another sort of site, which isn't compared here. A guest beside a vacancy wasn't tried, and a large one may lie lower there. Nor was it tried on the sites of the TaN or inside that, where it may lie lower. Relaxations ran to 0.015 eV/Å, looser than the program's default, on 4 k-points with a Gaussian smearing of 0.25 eV. Each energy is a single point on 24 k-points, at a smearing of 0.15 eV, with a search for lower electronic states, extrapolated to no smearing. In those the program solves a few k-points and interpolates to the rest, which isn't its default, and the search's trials take a coarser mesh. The other cells' meshes are about as dense. The other methods are such single points on r²SCAN's lowest structures, scaled to their own volume of CoSi2: PBEsol (480 eV, lengths × 0.9993) and RPBE (480 eV, lengths × 1.0144). Neighbours are an element's atoms up to 1.25 times as far as its nearest. A segregation energy is a form's energy less that of the guest's lowest form in the perfect crystal, so a negative one means that the interface binds it. The perfect crystal's lowest form was also relaxed in r²SCAN in a cell of 324 sites. That changes its lowest energy by -0.10 eV in r²SCAN, and the segregation energies count from there. PBEsol and RPBE take r²SCAN's change. Whether the guest would dissolve or precipitate isn't tested.", "known_errors": "In our tests on 6 cases at interfaces, twice the area moved the lowest segregation energy by 0.04 eV on average (8% of the mean size, and at most 0.11 eV), and the change in the work of separation by 0.07 eV on average (8% of the mean size, and at most 0.18 eV). Harder searches on other potentials found a form over 0.05 eV lower, in the bulk or at the interface, in none of 20 random cases, and on the faces in 4 of 20. None of those tests had a compound wire or SiO2. ", "lab_check": "Too few measurements could be compared to pass or fail our segregation energies at interfaces. Against the only one, a loosely measured enthalpy at Al's interface with Al₂O₃, r²SCAN bound the guest too weakly, by 57% of the measured size.", "clean_interface": {"method": "r²SCAN", "surface_cells_of_wire_and_partner": [7, 12], "angle_between_their_shortest_lattice_vectors_deg": 10.9, "wire_strain_percent": 0, "partner_principal_strains_percent": [-2.2, -2.2], "wire_thickness_A": 15.5, "partner_thickness_A": 11.0, "wire_atoms_in_a_full_layer": 21, "wire_atoms_added_at_the_interface": 0, "wires_outer_layers": [{"atoms": 21, "spacing_from_the_partners_first_layer_A": 2.78}], "pairs_across_the_interface": {"Co-N": {"shortest_A": 3.96}, "Co-Ta": {"shortest_A": 2.75, "within_3.55_A": {"pairs_per_nm2": 21.0, "mean_A": 3.06}}, "Si-N": {"shortest_A": 3.57}, "Si-Ta": {"shortest_A": 2.42, "within_3.37_A": {"pairs_per_nm2": 25.7, "mean_A": 2.79}}}, "a_layer_of_the_wire": "It has 3 planes, over which its values are means. The outermost plane is 2.15 Å from the partner's first layer.", "work_of_separation_J_m2": 3.88, "work_of_parting_one_layer_within_the_wire_J_m2": 2.96, "found_by": "learned potentials' searches over translations and the number of the wire's formula units, with the lowest forms relaxed in r²SCAN. The orientation and termination were chosen, and the interface was kept sharp."}, "in_the_perfect_crystal": [{"form": "in place of Si", "r²SCAN": {"site_without_the_guest": {"neighbours": "4 Co at a mean 2.30 Å and 6 Si at a mean 2.66 Å", "Voronoi_volume_A3": 13.5}, "guest_to_neighbours_A": {"Co": [2.25, 2.26, 2.26, 2.26], "Si": [2.79, 2.79, 2.79, 2.8, 2.8, 2.8]}, "guest_Voronoi_volume_A3": 14.3, "largest_move_of_the_host_A": 0.14, "guest_Bader_charge_e": -0.56}}], "at_the_interface": [{"form": "in place of Si, 1.2 Å from the plane", "such_places_per_nm2": 1.17, "r²SCAN": {"site_without_the_guest": {"neighbours": "3 Co at a mean 2.23 Å, 3 Si at a mean 2.53 Å and 1 Ta at a mean 2.42 Å", "Voronoi_volume_A3": 13.6}, "guest_off_that_site_A": 0.37, "guest_to_neighbours_A": {"Co": [2.18, 2.18, 2.18], "Ta": [2.34], "Si": [2.67, 2.67, 2.68]}, "guest_Voronoi_volume_A3": 14.2, "largest_move_of_the_host_A": 0.32, "guest_Bader_charge_e": -0.73, "segregation_energy_eV": -1.12}}, {"form": "in place of Si, 1.0 Å from the plane", "such_places_per_nm2": 1.17, "r²SCAN": {"site_without_the_guest": {"neighbours": "3 Co at a mean 2.28 Å, 3 Si at a mean 2.62 Å and 3 Ta at a mean 2.72 Å", "Voronoi_volume_A3": 13.7}, "guest_off_that_site_A": 0.49, "guest_to_neighbours_A": {"Co": [2.16, 2.33], "Ta": [2.35, 2.46, 2.53], "Si": [2.65, 3.07, 3.21, 3.24, 3.27]}, "guest_Voronoi_volume_A3": 14.3, "largest_move_of_the_host_A": 0.3, "guest_Bader_charge_e": -0.82, "segregation_energy_eV": -0.61}}, {"form": "in place of Si, 1.0 Å from the plane", "such_places_per_nm2": 1.17, "r²SCAN": {"site_without_the_guest": {"neighbours": "3 Co at a mean 2.28 Å, 3 Ta at a mean 2.74 Å and 3 Si at a mean 2.61 Å", "Voronoi_volume_A3": 13.8}, "guest_off_that_site_A": 0.48, "guest_to_neighbours_A": {"Co": [2.15, 2.34], "Ta": [2.38, 2.42, 2.6], "Si": [2.78, 2.94, 3.23, 3.35, 3.39, 3.44]}, "guest_Voronoi_volume_A3": 14.4, "largest_move_of_the_host_A": 0.21, "guest_Bader_charge_e": -0.81, "segregation_energy_eV": -0.58}}, {"form": "in place of Si, 1.0 Å from the plane (the roomiest site)", "such_places_per_nm2": 1.17, "r²SCAN": {"site_without_the_guest": {"neighbours": "3 Co at a mean 2.28 Å, 3 Si at a mean 2.64 Å and 3 Ta at a mean 2.70 Å", "Voronoi_volume_A3": 14.0}, "guest_off_that_site_A": 0.38, "guest_to_neighbours_A": {"Co": [2.24, 2.33, 2.67], "Ta": [2.4, 2.5, 2.51], "Si": [2.84, 3.06, 3.08, 3.37, 3.43, 3.46]}, "guest_Voronoi_volume_A3": 14.5, "largest_move_of_the_host_A": 0.17, "guest_Bader_charge_e": -0.81, "segregation_energy_eV": -0.58}}, {"form": "in place of Si, 1.2 Å from the plane", "such_places_per_nm2": 1.17, "r²SCAN": {"site_without_the_guest": {"neighbours": "3 Co at a mean 2.23 Å, 3 Si at a mean 2.59 Å and 3 Ta at a mean 2.76 Å", "Voronoi_volume_A3": 13.0}, "guest_off_that_site_A": 0.74, "guest_to_neighbours_A": {"Co": [2.19, 2.19, 2.19], "Ta": [2.34], "Si": [2.67, 2.68, 2.7]}, "guest_Voronoi_volume_A3": 14.1, "largest_move_of_the_host_A": 0.83, "guest_Bader_charge_e": -0.73, "segregation_energy_eV": -0.21}}, {"form": "in place of Si, 2.4 Å from the plane", "such_places_per_nm2": 1.17, "r²SCAN": {"site_without_the_guest": {"neighbours": "4 Co at a mean 2.32 Å and 6 Si at a mean 2.68 Å", "Voronoi_volume_A3": 13.5}, "guest_to_neighbours_A": {"Co": [2.24, 2.36, 2.38, 2.51], "Si": [2.74, 2.79, 2.87, 2.88, 2.91, 2.96]}, "guest_Voronoi_volume_A3": 15.4, "largest_move_of_the_host_A": 0.4, "guest_Bader_charge_e": -0.55, "segregation_energy_eV": -0.19}}, {"form": "in place of Si, 0.7 Å from the plane (the tightest site)", "such_places_per_nm2": 1.17, "r²SCAN": {"site_without_the_guest": {"neighbours": "3 Co at a mean 2.20 Å, 3 Si at a mean 2.57 Å and 3 Ta at a mean 2.72 Å", "Voronoi_volume_A3": 12.6}, "guest_off_that_site_A": 1.04, "guest_to_neighbours_A": {"Co": [2.13, 2.32], "Ta": [2.35, 2.41, 2.75], "Si": [2.68, 2.96, 3.24, 3.26]}, "guest_Voronoi_volume_A3": 14.3, "largest_move_of_the_host_A": 0.62, "guest_Bader_charge_e": -0.81, "segregation_energy_eV": -0.18}}], "lowest_form": {"segregation_energy_eV": {"r²SCAN": -1.12, "PBEsol": -1.01, "RPBE": -0.83}, "agreement": "The methods agree on the sign. In r²SCAN, PBEsol and RPBE the interface binds the guest. They span 0.29 eV, or 26% of the largest."}, "cohesion": {"method": "The cell is parted between its two materials by 13 Å of vacuum, with a dipole correction, and relaxed. The change in the work of separation is the guest's energy on the faces less that in its lowest form at the interface (Rice and Wang's measure), so a positive one strengthens it and a negative one embrittles it. This is ideal brittle parting, with no plasticity, and it matters only as far as the guest gathers there. r²SCAN relaxed 3 of the potential's forms on the faces. The two materials stay joined at the cell's second interface.", "lab_check": "This sort missed its lab check, of the sign of a guest's effect on adhesion. With the guest in the lowest form that counted on either face, r²SCAN (in some cases r²SCAN+rVV10) had the right sign in 12 of 13 cases where it lowers a measured adhesion, and in 6 of 11 where it raises one (3 of 11 before we found values on oxides' faces unsound, and stopped counting them). With the guest kept on the wire's face those were 9 of 13 and 9 of 11. Most of the measurements are loose, and a bare face can be far more reactive than a real one.", "with_the_guest_on_the_face_of_the_wire": {"form": "in place of Si, 0.8 Å beyond the outermost plane of the face of CoSi2", "r²SCAN": {"site_without_the_guest": {"neighbours": "3 Co at a mean 2.27 Å and 3 Si at a mean 2.59 Å"}, "guest_off_that_site_A": 0.77, "guest_to_neighbours_A": {"Co": [2.41, 2.41, 2.42], "Si": [3.19, 3.19, 3.19, 3.84, 3.84, 3.84, 3.85, 3.86, 3.86]}, "largest_move_of_the_host_A": 0.19, "guest_Bader_charge_e": -0.53, "change_in_work_function_eV": -0.13, "segregation_energy_eV": -3.52}, "change_in_work_of_separation_eV_per_guest": {"r²SCAN": -2.4, "PBEsol": -2.03, "RPBE": -2.41}, "at_this_coverage": {"r²SCAN": {"J_m2": -0.45, "percent_of_the_clean_work": -11.6}}, "agreement": "The methods agree on the sign. In r²SCAN, PBEsol and RPBE it lowers the work of this parting, which isn't the easiest. They span 0.38 eV, or 16% of the largest."}, "with_the_guest_on_the_face_of_the_other_material": {"form": "1.9 Å beyond the outermost plane of the face of TaN, with one Si site left empty on the other face", "r²SCAN": {"site_without_the_guest": {"neighbours": "3 Co at a mean 2.27 Å and 3 Si at a mean 2.59 Å"}, "guest_to_neighbours_A": {"Ta": [2.53, 2.53, 2.53], "N": [3.31]}, "largest_move_of_the_host_A": 0.06, "guest_Bader_charge_e": -0.69, "change_in_work_function_eV": -0.3, "segregation_energy_eV": -4.81}, "change_in_work_of_separation_eV_per_guest": {"r²SCAN": -3.69, "PBEsol": -3.23, "RPBE": -3.74}, "at_this_coverage": {"r²SCAN": {"J_m2": -0.69, "percent_of_the_clean_work": -17.8}}, "agreement": "The methods agree on the sign. In r²SCAN, PBEsol and RPBE it lowers the work of separation of the interface. They span 0.51 eV, or 14% of the largest."}, "notes_on_the_results": {"doubts": ["The clean CoSi2 parts more easily within itself, so this isn't where the joint would break, and its own atoms may also gain by staying on the other face."]}}, "structure": {"about": "The lowest form at the interface, relaxed in r²SCAN, in Å, from the guest outwards. The interface is normal to z.", "cell": [[9.396, 3.255, 0.0], [-7.517, 6.51, 0.0], [-0.164, 0.915, 26.537]], "atoms": "Cl 0.00 0.00 0.00; Co -0.02 -2.13 -0.47; Co 1.86 1.05 -0.47; Co -1.85 1.07 -0.45; Ta -0.04 -0.05 2.34; Si -1.99 -1.14 -1.37; Si 0.01 2.29 -1.38; Si 1.99 -1.15 -1.38; Si -1.85 1.10 -2.80; Si 0.01 -2.14 -2.81; Si 1.90 1.09 -2.81; Ta -0.94 2.63 2.29; Ta 2.74 -0.61 2.28; Ta 1.85 2.06 2.33; Ta -1.92 -2.17 2.29; Ta -2.81 0.53 2.34; Ta 0.84 -2.74 2.33; Si 3.81 0.10 0.11; Si -2.02 3.23 0.11; Si -1.79 -3.38 0.12; Si 1.97 3.34 0.15; Si 1.91 -3.39 0.14; Si -3.91 0.02 0.14; N 0.28 1.56 3.80; N 1.19 -1.14 3.79; N -1.60 -0.58 3.80; Co -1.87 -1.06 -3.58; Co 0.03 2.20 -3.58; Co 1.91 -1.08 -3.59; Co -0.08 4.27 -0.30; Co 3.74 -2.09 -0.30; Co -3.68 -2.22 -0.29; Si 0.03 0.02 -4.35; Si 3.76 2.15 -1.32; Si -0.01 -4.33 -1.33; Si -3.75 2.17 -1.33; N 3.10 1.01 3.75; N -2.54 2.14 3.76; N -0.70 -3.31 3.75; Si -3.75 -2.17 -2.79; Si 3.80 -2.16 -2.79; Si 0.01 4.37 -2.79; Ta -0.05 -0.06 5.23; Ta 0.88 4.81 2.24; Ta 4.68 1.58 2.23; Ta -3.80 3.23 2.23; Co -0.01 -4.30 -3.59; Co -3.70 2.22 -3.59; Co 3.78 2.16 -3.58; N 2.15 3.74 3.71; N -0.67 4.29 3.69; N 4.03 -1.69 3.68; Si -1.88 -3.22 -4.37; Si -3.73 0.04 -4.37; Si 1.90 -3.24 -4.37; Si -1.83 3.29 -4.37; N -4.43 -0.05 3.71; Si 3.79 0.00 -4.37; Si 1.91 3.28 -4.36; Co -5.65 1.08 -0.76; Si 5.64 -1.09 -1.27; Ta 1.84 2.11 5.21; Ta 2.78 -0.60 5.18; Ta -0.99 2.66 5.19; Ta 0.89 -2.78 5.19; Ta -2.87 0.49 5.19; Ta -1.93 -2.23 5.18; Ta 5.60 -1.13 2.04; Ta -5.68 1.04 2.15; Si -1.83 -1.03 -5.89; Si 1.93 -1.04 -5.89; Si 0.05 2.21 -5.89; Si -5.61 1.11 -2.97; Co 0.06 0.05 -6.65; Co 5.66 -1.06 -3.54; N 1.21 -1.15 6.64; N 0.27 1.57 6.66; N -1.62 -0.61 6.64; N 5.89 0.49 3.68; N -5.37 2.66 3.71; Ta 4.65 1.57 5.17; Ta 0.89 4.82 5.17; Ta -3.81 3.20 5.17; Si 0.04 -4.29 -5.90; Si -3.70 2.22 -5.89; Si 3.80 2.22 -5.89; N 3.08 1.02 6.65; N -2.56 2.12 6.64; N -0.68 -3.33 6.63; Co -1.83 -3.20 -6.65; Co -3.71 0.05 -6.65; Co 1.93 -3.21 -6.65; Co -1.82 3.31 -6.65; Co 3.81 0.05 -6.65; Ta 5.59 -1.14 5.13; Co 1.92 3.31 -6.65; Si -1.82 1.14 -7.41; Si 0.05 -2.12 -7.43; Ta -5.69 1.03 5.16; Si 1.93 1.14 -7.43; N -0.68 4.28 6.62; N 2.14 3.73 6.64; N 4.02 -1.69 6.62; N -4.44 -0.06 6.62; Ta -0.05 -0.07 8.10; Si 5.69 -1.04 -5.87; Si -3.70 -2.11 -7.43; Ta -0.99 2.65 8.10; Ta 2.77 -0.61 8.10; Ta -2.87 0.48 8.08; Ta 0.89 -2.79 8.07; Ta -1.94 -2.24 8.07; Si 3.81 -2.11 -7.41; Ta 1.82 2.10 8.14; N 5.89 0.48 6.61; N -5.37 2.64 6.63; Si 0.10 0.06 -8.94; Si -5.59 1.14 -7.41; Ta 0.88 4.81 8.08; Ta 4.64 1.57 8.08; Ta -3.81 3.19 8.09; N -1.61 -0.62 9.49; N 1.21 -1.18 9.52; Si -1.80 -3.17 -8.95; Si -3.68 0.07 -8.94; Si 1.95 -3.17 -8.94; Si -1.79 3.34 -8.94; N 0.26 1.55 9.59; Si 1.93 3.32 -8.94; Si 3.84 0.11 -8.94; Ta 5.58 -1.15 8.06; Co -1.77 1.15 -9.71; Ta -5.70 1.02 8.09; Co 0.08 -2.09 -9.75; Co 1.96 1.17 -9.74; N -0.70 -3.34 9.48; N -2.56 2.11 9.53; N 3.08 1.02 9.58; N -0.71 4.27 9.51; N 4.00 -1.70 9.53; N 2.12 3.72 9.58; N -4.44 -0.05 9.51; Co -3.67 -2.08 -9.75; Co 3.84 -2.05 -9.71; Si -1.79 -0.99 -10.51; Si 1.95 -0.99 -10.51; Si 0.09 2.26 -10.51; Si 7.57 -2.11 -7.43; Ta -0.05 -0.11 10.99; N 5.88 0.49 9.48; Si -3.68 2.25 -10.30; N -5.38 2.63 9.53; Co -5.60 1.15 -9.71; Ta -2.80 0.48 10.94; Ta 0.85 -2.86 10.93; Si 0.08 -4.26 -10.52; Ta 2.71 -0.62 11.02; Ta -1.94 -2.24 10.99; Ta -0.98 2.69 11.02; Ta 1.82 2.10 11.24; Si -5.56 -1.00 -10.51; Si 5.72 -0.99 -10.52; Ta 0.84 4.83 10.98; Ta 4.67 1.58 10.98; Ta -3.82 3.19 11.08; Si -1.75 1.19 -11.96; Si 0.14 -2.07 -11.99; Si 1.98 1.19 -12.00; Ta 5.53 -1.09 10.93; Ta -5.67 0.97 11.02; Co 7.59 -2.08 -9.75; Si -3.67 -2.02 -11.99; Si 3.85 -2.04 -11.96; Co 1.89 -0.97 -12.93; Co -1.77 -0.98 -12.98; Co 0.15 2.35 -12.93; Si -0.10 1.15 13.15; Co -3.66 2.28 -12.49; Si -5.56 1.17 -11.96; Si 1.97 -2.27 13.12; Si -1.78 -3.14 -13.09; Si 3.60 0.93 13.14; Co 0.09 -4.24 -13.00; Si -3.87 1.18 13.12; Si -2.06 4.16 13.11; Si 1.94 4.24 13.14; Co -5.50 -1.06 -12.93; Co 5.74 -0.97 -13.00; Si 7.59 -2.09 -11.99"}, "run_times": ["relaxations with the learned potential PET-MAD, which propose the guest's sites, 3 runs (96 to 189 atoms): 51 to 454 s each on 16 vCPUs (AMD EPYC).", "r²SCAN relaxation, 14 runs (96 to 189 atoms): 60 to 4,561 s each on 8 vCPUs (AMD EPYC, Intel Xeon).", "r²SCAN single point, with a search for lower electronic states, in the DFT code, 4 runs (96 atoms): 323 to 506 s each on 8 vCPUs (AMD EPYC).", "PBEsol stresses of the perfect crystal, for its lattice, in the DFT code (3 atoms): 6 s on 16 vCPUs (AMD EPYC).", "PBEsol single point, with a search for lower electronic states, in the DFT code, 2 runs (96 atoms): 275 to 388 s each on 8 vCPUs (AMD EPYC, Intel Xeon).", "RPBE stresses of the perfect crystal, for its lattice, in the DFT code (3 atoms): 6 s on 16 vCPUs (AMD EPYC).", "RPBE single point, with a search for lower electronic states, in the DFT code, 2 runs (96 atoms): 225 to 285 s each on 8 vCPUs (AMD EPYC, Intel Xeon).", "r²SCAN single point, with a search for lower electronic states, in the DFT code, 2 runs (189 atoms): 69 to 684 s each on one H200.", "r²SCAN single point, with a search for lower electronic states, in the DFT code, 7 runs (189 atoms): 1,119 to 3,339 s each on 16 vCPUs (AMD EPYC, AMD EPYC 9755, Intel Xeon).", "PBEsol single point, with a search for lower electronic states, in the DFT code (189 atoms): 898 s on 16 vCPUs (Intel Xeon).", "PBEsol single point, with a search for lower electronic states, in the DFT code, 2 runs (189 atoms): 41 to 43 s each on one H200.", "RPBE single point, with a search for lower electronic states, in the DFT code (189 atoms): 993 s on 16 vCPUs (Intel Xeon).", "RPBE single point, with a search for lower electronic states, in the DFT code, 2 runs (189 atoms): 30 to 46 s each on one H200.", "r²SCAN relaxation (189 atoms): 21 s on one H200.", "r²SCAN relaxation, 2 runs (189 atoms): 437 to 728 s each on 16 vCPUs (AMD EPYC).", "r²SCAN relaxation, 3 runs (189 to 324 atoms): 14 to 21 s each on one H100.", "r²SCAN single point, with a search for lower electronic states, in the DFT code, 4 runs (189 to 324 atoms): 81 to 452 s each on one H100.", "r²SCAN single point, with a search for lower electronic states, in the DFT code, in which at least one calculation stopped for want of memory (189 atoms): 12,258 s on 16 vCPUs (Intel Xeon).", "r²SCAN single point, with a search for lower electronic states, in the DFT code, in which at least one calculation stopped for want of memory (189 atoms): 16,759 s on 32 vCPUs (Intel Xeon).", "PBEsol single point, with a search for lower electronic states, in the DFT code, 2 runs (189 atoms): 45 to 47 s each on one H100.", "RPBE single point, with a search for lower electronic states, in the DFT code, 2 runs (189 atoms): 46 to 49 s each on one H100."]}